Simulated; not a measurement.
{"formula": "MoMnPt6", "space_group": "P4/mmm", "property": "relaxed structure and formation energy", "method": {"name": "r²SCAN", "program": "our DFT code", "known_error": "On magnetic metals in our tests, it missed measured formation enthalpies by 0.08 eV per atom and volumes by 2% on average. Its competing phases and elements may have used any of our builds. Put on one zero, their energies agreed within 0.13 meV per atom in nine of ten, but about one magnetic run in fifty ended in another state."}, "notes": ["A learned potential took the relaxation's first steps, and DFT finished it. No distortion of lower symmetry was looked for, except any that an order of spins or orbitals brings, so the crystal may be unstable against one.", "The values with spin–orbit coupling rest on a further run, with no atom moved and the spins started along c. All the others leave it out. In our tests on six compounds, our DFT code and VASP differed by 0.01 eV per atom on average in the coupling's effect on the formation energy.", "The hull is built from a list of measured and predicted phases of these elements, in the same method. Most of those were relaxed by a learned potential and then loosely by DFT, which in a few left the potential's cell as it was.", "In our tests the cohesive energies of 22 transition metals missed by 0.4 eV per atom on average, and a compound carries its elements' errors in proportion.", "The states at the Fermi level are averaged over about 0.1 eV.", "A label such as Pt1 counts that element's sites, in the structure's order.", "The formation energy is relative to bcc Mo, antiferromagnetic δ-Mn (lower in r²SCAN than its usual form) and fcc Pt.", "Our list of phases has no other structure of this formula, so none was compared.", "r²SCAN can give a metal moments that are too large, or that the real one lacks, and can choose the wrong order."], "values": {"formation_energy_eV_per_atom": -0.404, "energy_above_hull_meV_per_atom": 14, "cohesive_energy_eV_per_atom": 5.77, "band_gap_eV": 0.0, "states_at_fermi_level_per_eV_per_atom": 0.54, "unenhanced_sommerfeld_coefficient_mJ_per_K2_per_mol_of_atoms": 1.27, "density_g_per_cm3": 18.09, "volume_Å3_per_atom": 15.16, "magnetic_order": "ferromagnetic", "kind_of_order_is_decided_in_this_method": true, "net_moment_μB_per_formula_unit": 5.77, "formation_energy_with_spin_orbit_eV_per_atom": -0.386, "band_gap_with_spin_orbit_eV": 0.0, "states_at_fermi_level_with_spin_orbit_per_eV_per_atom": 0.55, "dimensions_of_bonding": 3, "is_polar": false, "nearest_neighbours_Å": {"Mo–Pt": 2.75, "Pt–Pt": 2.75, "Mn–Pt": 2.78}, "neighbours": {"Mo": "12 Pt (8 at 2.75 and 4 at 2.78 Å) [cuboctahedron]", "Mn": "12 Pt (4 at 2.78 and 8 at 2.80 Å) [cuboctahedron]", "Pt1": "8 Pt at 2.75 Å and 4 Mo at 2.78 Å [cuboctahedron]", "Pt2": "4 Mn at 2.78 Å and 8 Pt at 2.80 Å [cuboctahedron]", "Pt3": "2 Mo at 2.75 Å, 8 Pt (2 at 2.75, 4 at 2.78 and 2 at 2.80 Å) and 2 Mn at 2.80 Å [cuboctahedron]"}, "shortest_distances_of_other_pairs_Å": {"Mo–Mn": 3.92, "Mo–Mo": 3.93, "Mn–Mn": 3.93}, "lowest_mixture_of_other_formulas": [{"formula": "MnPt3", "space_group": "Pm-3m", "share_of_atoms": 0.5, "formation_energy_eV_per_atom": -0.515, "structure_is_from": "the Materials Project"}, {"formula": "MoPt4", "space_group": "I4/m", "share_of_atoms": 0.312, "formation_energy_eV_per_atom": -0.279, "structure_is_by_analogy": true}, {"formula": "MoPt2", "space_group": "Immm", "share_of_atoms": 0.188, "formation_energy_eV_per_atom": -0.387, "structure_is_from": "the Materials Project"}], "energy_above_that_mixture_meV_per_atom": 14}, "structure": {"cell": {"a": 3.932, "c": 7.842}, "sites": [["Mo", "1a", 0, 0, 0], ["Mn", "1b", 0, 0, 0.5], ["Pt", "1c", 0.5, 0.5, 0], ["Pt", "1d", 0.5, 0.5, 0.5], ["Pt", "4i", 0, 0.5, 0.2456]], "relaxed_in": "r²SCAN", "before_relaxation": {"source": "a calculated one, made by putting other elements into a structure from the Materials Project or the Crystallography Open Database and relaxing it with the learned potential PET-OMat", "space_group": "P4/mmm", "cell": {"a": 3.955, "c": 7.867}, "sites": [["Mo", "1a", 0, 0, 0], ["Mn", "1b", 0, 0, 0.5], ["Pt", "1c", 0.5, 0.5, 0], ["Pt", "1d", 0.5, 0.5, 0.5], ["Pt", "4i", 0, 0.5, 0.2461]]}}, "run_times": {"relaxation_and_ground_state": ["Our DFT code, r²SCAN single point, 10 runs (spin-polarised): from 11 s (8 atoms, 64 k-points) to 47 s (16 atoms, 192 k-points, light settings) on 4 vCPUs (AMD EPYC), summing to 4.0 min.", "Our DFT code, r²SCAN single point, 6 runs (spin-polarised): from 20 s (16 atoms, 200 k-points, light settings) to 71 s (32 atoms, 200 k-points) on 16 vCPUs, summing to 3.9 min.", "Our DFT code, r²SCAN relaxation, 2 runs (spin-polarised, 4 steps): 12 s (8 atoms, 294 k-points) and 28 s (16 atoms, 168 k-points) on 16 vCPUs (AMD EPYC).", "Our DFT code, r²SCAN single point with band energies (8 atoms, 800 k-points, bands at 186 k-points, spin-polarised): 17 s on 16 vCPUs (AMD EPYC).", "Our DFT code, r²SCAN single point with density of states (8 atoms, 144 k-points, 1,152-point k-mesh for the density of states, spin-polarised): 32 s on 4 vCPUs (AMD EPYC).", "Our DFT code, r²SCAN+SOC single point with density of states (8 atoms, 144 k-points, 1,152-point k-mesh for the density of states): 23 s on 16 vCPUs (AMD EPYC).", "Together these used 1.7 vCPU-hours."]}}